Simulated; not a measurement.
{"molecule": "MoSF3", "what": "How trifluorosulfidomolybdenum ionises, takes up an electron and breaks into ions, in the gas", "formula": "F3MoS", "about": "Each species is calculated as one molecule in vacuum, in its lowest form found. Molecules are chosen to fill series, and some have never been made.", "series": ["The ions of MoSFₙ, in the gas", "Ions by the loss of S from MoSFₙ, in the gas", "Ions by the loss of F from MoSFₙ, in the gas"], "method": {"program": "PySCF 2.15.1, with density fitting. Our own code converges most of its orbitals, by direct minimisation, moves the atoms, and does some of its sums in a faster order.", "structures": "Relaxed in ωB97X-D3(BJ) and def2-TZVP (def2-SVP on C and H past 12 atoms), with core potentials beyond Kr, and with diffuse s and p functions for an anion. Differences of its forces gave the harmonic vibrations. Hirshfeld's charges and spins rest on spherical, spin-restricted Hartree–Fock atoms in their ground configurations, with fractional fillings.", "search": "A neutral's shapes, conformers and spins were searched with the learned potential OrbMol-v2, and then with DFT. Each ion was relaxed in its likely spins, first in def2-SVP, from the neutral's structure, from forms that the potential proposed and, with up to 8 atoms, from stretched and bent ones. It's the lowest form that any start reached, even if its bonds changed. Other isomers weren't searched for, and may lie lower.", "energies": "Differences of single points on those structures, with all electrons and scalar relativity (X2C), in x2c-TZVPPall with diffuse s, p and d functions (on H, x2c-TZVPall with a diffuse s). Each electronic state is the lowest found in ωB97X-D3(BJ), and the other methods start from it. Open shells are unrestricted, and so is a singlet where that was found to lower it. The main method is ωB97M-V, whose VV10 term is added after convergence, and B2GP-PLYP is a double hybrid. Each species has the spin that is lowest in ωB97M-V, unless all three other functionals put another lower. PBE0, and r²SCAN more so, tend to spread a hole or an extra electron too widely, which makes such ions too stable. An anion counts only if it holds its electron, in ωB97M-V and at its own structure, since the energy of one that doesn't depends on the basis.", "CCSD(T)": "On BHandHLYP's determinant of the same state, in x2c-QZVPPall with diffuse s to f functions (on H, x2c-TZVPPall with diffuse s and p). The empty orbitals are cut to the natural ones with fillings over about 10⁻⁴, and MP2 adds the rest. The valence is correlated, with the outer core of groups 1 to 12 and the filled d shell of groups 13 and 14. It isn't extrapolated to a complete basis.", "shared_terms": "Every method's value includes the same spin–orbit shift, from two-component X2C with Boettger's screening, in a split-valence basis, with 30% exact and 70% non-collinear Slater exchange, whose spin part is scaled where a transition metal's spin would otherwise change. In tests that scaling itself lowered a state by up to 0.14 eV (2% of an ionisation energy), and which states had it isn't recorded. The shift can also miss much of a degenerate level's lowering, which matters most in small radicals of heavy metals. Adiabatic values and thresholds are for 0 K, with the same unscaled zero-point energies. Vertical ones have none. An affinity is positive where the anion lies below the neutral.", "neutrals_whose_search_was_refined_in_PBE0-D3(BJ)_in_dft": ["MoF3"]}, "checks_against_measurements": ["On 24 measured vertical ionisation energies of transition metals' compounds (d⁰ and d¹⁰ halides and oxides, metallocenes and two carbonyls), ωB97M-V is off by a mean of 0.22 eV (2.3%), which passes the limit of 5% that was set beforehand, as do its trends. It had no case like this one, so this counts as unchecked.", "On 23 measured adiabatic ionisation energies of transition metals' compounds (small oxides, carbonyls, Cp compounds and three monofluorides), ωB97M-V is off by a mean of 0.22 eV (2.9%), which passes the limit of 5% that was set beforehand, as do its trends. It had no case like this one, so this counts as unchecked.", "On 36 measured adiabatic electron affinities of transition metals' compounds (mostly oxides and carbonyls, with only two halides), ωB97M-V is off by a mean of 0.20 eV (9.8%), which passes the limit of 12% that was set beforehand, as do its trends. It had no case like this one, so this counts as unchecked.", "On 14 measured vertical detachment energies (two thirds of them of metal halides' closed-shell anions), ωB97M-V is off by a mean of 0.13 eV (2.7%), but that is too few to judge. It gave no value for 1 more. Its mean signed error is -2.0%, and its largest is 0.22 eV. Its differences between related molecules are 17% off, and 5 of the 5 that are clearly not zero have the right sign. The other methods' mean errors are PBE0-D3(BJ) 11.1% on 14, r²SCAN-D4 15.0% on 14, B2GP-PLYP-D3(BJ) 5.4% on 14, CCSD(T) 1.2% on 14.", "On 16 measured thresholds of dissociative ionisation (of halomethanes, three hydrides and three carbonyls), ωB97M-V is off by a mean of 0.25 eV (2.1%), which passes the limit of 3% that was set beforehand, as do its trends. It had no case like this one, so this counts as unchecked.", "Vertical affinities and the other thresholds have no check of their own."], "check_of_the_search": "120 of these molecules, of up to 25 atoms, were drawn at random and calculated again from other starts, with twice the search. Of 63 main-group ones, 59 kept their ionisation energies and adiabatic affinity within 0.05 eV (about 0.5% of an ionisation energy), and in 1 a value changed by over 0.2 eV or only one search found the ion. Of 57 with a transition metal, 54 kept their ionisation energies and adiabatic affinity within 0.05 eV (about 0.5% of an ionisation energy), and in none a value changed by over 0.2 eV or only one search found the ion.", "check_in_a_second_code": "Psi4 1.11 repeated ωB97M-V's single points for 56 small molecules drawn at random, from its own first guess and with no search for the electronic state. Of 99 adiabatic ionisation energies and affinities, 88 agree within 0.02 eV (about 0.2% of an ionisation energy, or 1% of an affinity), and 9 differ by over 0.1 eV. In 8 of those Psi4's total energies are the higher, as they would be if it stopped in a higher state. The median difference is 0.3 meV. ", "doubts": ["Some of these results are doubtful; see the notes after them."], "ionisation": {"vertical_ionisation_energy": {"eV": {"ωB97M-V": 9.07, "PBE0-D3(BJ)": 8.99, "r²SCAN-D4": 8.65, "B2GP-PLYP-D3(BJ)": 8.46, "CCSD(T)": 8.76}, "agreement": "They agree on its sign, and span 0.61 eV (7% of ωB97M-V's).", "of_which_eV": {"spin–orbit": 0.0}}, "adiabatic_ionisation_energy": {"eV": {"ωB97M-V": 8.66, "PBE0-D3(BJ)": 8.59, "r²SCAN-D4": 8.37, "B2GP-PLYP-D3(BJ)": 8.23, "CCSD(T)": 8.47}, "agreement": "They agree on its sign, and span 0.43 eV (5% of ωB97M-V's).", "of_which_eV": {"zero-point": 0.04, "spin–orbit": 0.0}}, "the_ion's_relaxation_from_the_neutral's_structure_in_ωB97M-V_eV": -0.45, "the_orbital_that_is_emptied_in_ωB97M-V": {"percent_on": {"Mo 4d": 57, "S 3p": 22, "F 2p": 16, "beyond the free atoms' filled and partly filled shells": 4}, "rms_radius_Å": 1.5, "without_that_electron_it_is_a": "singlet"}}, "attachment": {"vertical_electron_affinity": {"eV": {"ωB97M-V": 2.11, "PBE0-D3(BJ)": 2.04, "r²SCAN-D4": 1.79, "B2GP-PLYP-D3(BJ)": 1.84, "CCSD(T)": 1.93}, "agreement": "They agree on its sign, and span 0.32 eV (15% of ωB97M-V's).", "of_which_eV": {"spin–orbit": 0.0}}, "adiabatic_electron_affinity": {"eV": {"ωB97M-V": 2.7, "PBE0-D3(BJ)": 2.57, "r²SCAN-D4": 2.4, "B2GP-PLYP-D3(BJ)": 2.46, "CCSD(T)": 2.57}, "agreement": "They agree on its sign, and span 0.30 eV (11% of ωB97M-V's).", "of_which_eV": {"zero-point": 0.03, "spin–orbit": 0.0}}, "anion's_vertical_detachment_energy": {"eV": {"ωB97M-V": 3.2, "PBE0-D3(BJ)": 3.08, "r²SCAN-D4": 2.77, "B2GP-PLYP-D3(BJ)": 3.28, "CCSD(T)": 2.97}, "agreement": "They agree on its sign, and span 0.51 eV (16% of ωB97M-V's).", "of_which_eV": {"spin–orbit": -0.03}}, "the_ion's_relaxation_from_the_neutral's_structure_in_ωB97M-V_eV": -0.56, "the_extra_electron's_orbital_in_the_relaxed_anion_in_ωB97M-V": {"percent_on": {"Mo 4d": 60, "S 3p": 21, "F 2p": 13, "beyond the free atoms' filled and partly filled shells": 4}, "rms_radius_Å": 1.6, "without_that_electron_it_is_a": "doublet"}}, "breaking": {"a_threshold_is": "The least energy that an electron has to bring, for two parts at rest in their lowest forms. An ion can appear later than that, since no barrier or rate of breaking is calculated, and attachment happens only at the molecule's resonances, which aren't calculated either. A negative threshold means that the step gives out energy. To break a bond into neutrals or an ion pair, an electron usually has to excite the molecule first, which can take several eV more than the energy given. Only the breaks that are listed were calculated, and another, such as one within a ligand or the loss of H2 or HX, may need less.", "breaks": [{"parts": [{"species": "MoF3", "name": "molybdenum trifluoride", "spins": {"MoF3": "quartet", "MoF3⁺": "triplet", "MoF3⁻": "quintet"}, "in_ωB97M-V_eV": {"adiabatic ionisation energy": 9.54, "adiabatic electron affinity": 1.19}}, {"species": "S", "name": "sulfur atom", "spins": {"S": "triplet", "S⁺": "quartet", "S⁻": "doublet"}, "in_ωB97M-V_eV": {"adiabatic ionisation energy": 10.38, "adiabatic electron affinity": 2.13}}], "thresholds": [{"bond dissociation energy at 0 K": "MoSF3 → MoF3 + S", "eV": {"ωB97M-V": 3.62, "PBE0-D3(BJ)": 3.79, "r²SCAN-D4": 4.21, "B2GP-PLYP-D3(BJ)": 4.03, "CCSD(T)": 3.86}, "agreement": "They agree on its sign, and span 0.59 eV (16% of ωB97M-V's).", "of_which_eV": {"zero-point": -0.06, "spin–orbit": 0.0}}, {"dissociative ionisation": "e⁻ + MoSF3 → MoF3⁺ + S + 2 e⁻", "eV": {"ωB97M-V": 13.16, "PBE0-D3(BJ)": 13.31, "r²SCAN-D4": 13.53, "B2GP-PLYP-D3(BJ)": 13.52, "CCSD(T)": 13.42}, "agreement": "They agree on its sign, and span 0.37 eV (3% of ωB97M-V's).", "of_which_eV": {"zero-point": -0.05, "spin–orbit": -0.01}, "dissociation_energy_of_MoSF3⁺_into_these_in_ωB97M-V_eV": 4.5}, {"dissociative ionisation": "e⁻ + MoSF3 → MoF3 + S⁺ + 2 e⁻", "eV": {"ωB97M-V": 14.01, "PBE0-D3(BJ)": 14.18, "r²SCAN-D4": 14.58, "B2GP-PLYP-D3(BJ)": 14.29, "CCSD(T)": 14.11}, "agreement": "They agree on its sign, and span 0.57 eV (4% of ωB97M-V's).", "of_which_eV": {"zero-point": -0.06, "spin–orbit": 0.0}, "dissociation_energy_of_MoSF3⁺_into_these_in_ωB97M-V_eV": 5.35}, {"dissociative attachment": "e⁻ + MoSF3 → MoF3⁻ + S", "eV": {"ωB97M-V": 2.43, "PBE0-D3(BJ)": 2.59, "r²SCAN-D4": 3.04, "B2GP-PLYP-D3(BJ)": 2.81, "CCSD(T)": 2.59}, "agreement": "They agree on its sign, and span 0.61 eV (25% of ωB97M-V's).", "of_which_eV": {"zero-point": -0.1, "spin–orbit": 0.0}, "dissociation_energy_of_MoSF3⁻_into_these_in_ωB97M-V_eV": 5.13}, {"dissociative attachment": "e⁻ + MoSF3 → MoF3 + S⁻", "eV": {"ωB97M-V": 1.5, "PBE0-D3(BJ)": 1.72, "r²SCAN-D4": 2.08, "B2GP-PLYP-D3(BJ)": 2.03, "CCSD(T)": 1.84}, "agreement": "They agree on its sign, and span 0.58 eV (39% of ωB97M-V's).", "of_which_eV": {"zero-point": -0.06, "spin–orbit": -0.02}, "dissociation_energy_of_MoSF3⁻_into_these_in_ωB97M-V_eV": 4.2}, {"ion pair": "e⁻ + MoSF3 → MoF3⁺ + S⁻ + e⁻", "eV": {"ωB97M-V": 11.04, "PBE0-D3(BJ)": 11.24, "r²SCAN-D4": 11.4, "B2GP-PLYP-D3(BJ)": 11.52, "CCSD(T)": 11.39}, "agreement": "They agree on its sign, and span 0.48 eV (4% of ωB97M-V's).", "of_which_eV": {"zero-point": -0.05, "spin–orbit": -0.03}}]}, {"parts": [{"species": "MoSF2", "name": "difluorosulfidomolybdenum", "spins": {"MoSF2": "triplet", "MoSF2⁺": "doublet", "MoSF2⁻": "quartet"}, "in_ωB97M-V_eV": {"adiabatic ionisation energy": 9.02, "adiabatic electron affinity": 2.21}}, {"species": "F", "name": "fluorine atom", "spins": {"F": "doublet", "F⁺": "triplet", "F⁻": "singlet"}, "in_ωB97M-V_eV": {"adiabatic ionisation energy": 17.43, "adiabatic electron affinity": 3.34}}], "thresholds": [{"bond dissociation energy at 0 K": "MoSF3 → MoSF2 + F", "eV": {"ωB97M-V": 4.57, "PBE0-D3(BJ)": 4.53, "r²SCAN-D4": 4.84, "B2GP-PLYP-D3(BJ)": 4.78, "CCSD(T)": 4.58}, "agreement": "They agree on its sign, and span 0.31 eV (7% of ωB97M-V's).", "of_which_eV": {"zero-point": -0.07, "spin–orbit": 0.0}}, {"dissociative ionisation": "e⁻ + MoSF3 → MoSF2⁺ + F + 2 e⁻", "eV": {"ωB97M-V": 13.59, "PBE0-D3(BJ)": 13.54, "r²SCAN-D4": 13.66, "B2GP-PLYP-D3(BJ)": 13.73, "CCSD(T)": 13.5}, "agreement": "They agree on its sign, and span 0.23 eV (2% of ωB97M-V's).", "of_which_eV": {"zero-point": -0.04, "spin–orbit": 0.0}, "dissociation_energy_of_MoSF3⁺_into_these_in_ωB97M-V_eV": 4.93}, {"dissociative ionisation": "e⁻ + MoSF3 → MoSF2 + F⁺ + 2 e⁻", "eV": {"ωB97M-V": 22.0, "PBE0-D3(BJ)": 21.96, "r²SCAN-D4": 22.36, "B2GP-PLYP-D3(BJ)": 22.15, "CCSD(T)": 21.91}, "agreement": "They agree on its sign, and span 0.45 eV (2% of ωB97M-V's).", "of_which_eV": {"zero-point": -0.07, "spin–orbit": 0.0}, "dissociation_energy_of_MoSF3⁺_into_these_in_ωB97M-V_eV": 13.33}, {"dissociative attachment": "e⁻ + MoSF3 → MoSF2⁻ + F", "eV": {"ωB97M-V": 2.36, "PBE0-D3(BJ)": 2.38, "r²SCAN-D4": 2.8, "B2GP-PLYP-D3(BJ)": 2.64, "CCSD(T)": 2.49}, "agreement": "They agree on its sign, and span 0.44 eV (19% of ωB97M-V's).", "of_which_eV": {"zero-point": -0.09, "spin–orbit": 0.0}, "dissociation_energy_of_MoSF3⁻_into_these_in_ωB97M-V_eV": 5.06}, {"dissociative attachment": "e⁻ + MoSF3 → MoSF2 + F⁻", "eV": {"ωB97M-V": 1.23, "PBE0-D3(BJ)": 1.31, "r²SCAN-D4": 1.55, "B2GP-PLYP-D3(BJ)": 1.43, "CCSD(T)": 1.24}, "agreement": "They agree on its sign, and span 0.32 eV (26% of ωB97M-V's).", "of_which_eV": {"zero-point": -0.07, "spin–orbit": 0.0}, "dissociation_energy_of_MoSF3⁻_into_these_in_ωB97M-V_eV": 3.93}, {"ion pair": "e⁻ + MoSF3 → MoSF2⁺ + F⁻ + e⁻", "eV": {"ωB97M-V": 10.25, "PBE0-D3(BJ)": 10.32, "r²SCAN-D4": 10.37, "B2GP-PLYP-D3(BJ)": 10.38, "CCSD(T)": 10.16}, "agreement": "They agree on its sign, and span 0.22 eV (2% of ωB97M-V's).", "of_which_eV": {"zero-point": -0.04, "spin–orbit": 0.0}}]}], "notes": ["In ωB97M-V the lowest dissociative ionisation here is e⁻ + MoSF3 → MoF3⁺ + S + 2 e⁻, at 13.16 eV. It's the lowest in the other methods too.", "In ωB97M-V the lowest dissociative attachment here is e⁻ + MoSF3 → MoSF2 + F⁻, at 1.23 eV. It's the lowest in the other methods too."]}, "structures": [{"species": "MoSF3", "spin": "doublet", "⟨S²⟩_in_ωB97M-V": 0.76, "starts_relaxed": {"by the learned potential": 16, "by DFT": 6}, "in_ωB97X-D3(BJ)": {"parts": [{"part": "Mo", "count": 1, "Hirshfeld_charge_e": 0.88, "Hirshfeld_spin": 0.77}, {"part": "S", "count": 1, "distances_Å": {"Mo–S": 2.073}, "Hirshfeld_charge_e": -0.18, "Hirshfeld_spin": 0.08}, {"part": "F", "count": 3, "distances_Å": {"Mo–F": 1.839}, "Hirshfeld_charge_e": -0.23, "Hirshfeld_spin": 0.04}], "angles_degrees": {"F–Mo–F": [104, 118], "F–Mo–S": [106, 119]}, "zero_point_energy_eV": 0.216, "harmonic_wavenumbers_cm⁻¹": "105 117 165 182 208 619 680 704 705", "atoms_Å": "Mo 0.000 0.000 0.000; S 0.531 -1.859 -0.749; F -1.764 0.337 0.397; F 0.395 1.209 -1.329; F 0.871 0.165 1.612"}}, {"species": "MoSF3⁺", "spin": "singlet", "spins_relaxed": ["singlet", "triplet"], "starts_relaxed": {"by the learned potential": 26, "by DFT": 10}, "in_ωB97X-D3(BJ)": {"parts": [{"part": "Mo", "count": 1, "Hirshfeld_charge_e": 1.14}, {"part": "S", "count": 1, "distances_Å": {"Mo–S": 2.017}, "Hirshfeld_charge_e": 0.19}, {"part": "F", "count": 3, "distances_Å": {"Mo–F": 1.78}, "Hirshfeld_charge_e": -0.11}], "angles_degrees": {"F–Mo–F": [113], "F–Mo–S": [106]}, "zero_point_energy_eV": 0.261, "harmonic_wavenumbers_cm⁻¹": "187 192 236 239 242 695 788 814 816", "atoms_Å": "Mo 0.000 0.000 0.000; S 0.401 -1.842 -0.718; F -1.749 0.029 0.329; F 0.477 1.143 -1.279; F 0.979 0.176 1.476"}}, {"species": "MoSF3⁻", "spin": "triplet", "⟨S²⟩_in_ωB97M-V": 2.01, "spins_relaxed": ["singlet", "triplet"], "electronic_energies_of_other_low_spins_over_this_one_eV": {"singlet": {"ωB97M-V": 0.32, "PBE0-D3(BJ)": 0.33, "r²SCAN-D4": 0.33, "B2GP-PLYP-D3(BJ)": 0.33, "note": "This is a mixture of spins (⟨S²⟩ is 1.00 in ωB97M-V), so the pure singlet's gap may differ much. It's probably about twice as large."}}, "starts_relaxed": {"by the learned potential": 44, "by DFT": 18}, "in_ωB97X-D3(BJ)": {"parts": [{"part": "Mo", "count": 1, "Hirshfeld_charge_e": 0.59, "Hirshfeld_spin": 1.65}, {"part": "S", "count": 1, "distances_Å": {"Mo–S": 2.15}, "Hirshfeld_charge_e": -0.54, "Hirshfeld_spin": 0.1}, {"part": "F", "count": 1, "distances_Å": {"Mo–F": 1.932}, "Hirshfeld_charge_e": -0.36, "Hirshfeld_spin": 0.09}, {"part": "F", "count": 2, "distances_Å": {"Mo–F": 1.916}, "Hirshfeld_charge_e": -0.35, "Hirshfeld_spin": 0.08}], "angles_degrees": {"F–Mo–F": [95, 117], "F–Mo–S": [114, 118]}, "zero_point_energy_eV": 0.184, "harmonic_wavenumbers_cm⁻¹": "74 86 154 171 177 535 560 597 608", "atoms_Å": "Mo 0.000 0.000 0.000; S 0.874 -1.796 -0.796; F -1.902 0.018 0.337; F -0.025 1.473 -1.225; F 0.481 0.377 1.816"}}], "notes_on_the_results": {"doubts": ["ωB97M-V is 0.36 eV from CCSD(T) for e⁻ + MoSF3 → MoF3⁺ + S⁻ + e⁻, so the main value is unsure.", "CCSD(T) is unsure, since its triples move it by 0.91 eV for e⁻ + MoSF3 → MoF3⁻ + S (and over 0.6 eV for 3 more thresholds).", "The triplet of MoF3⁻ lies too close to its quintet to be sure of its spin.", "In the reference determinant of B2GP-PLYP-D3(BJ), MoSF2 is a mixture of spins (⟨S²⟩ is 2.25, against 2.00 for a pure triplet), which makes B2GP-PLYP-D3(BJ) less sure.", "In the reference determinant of B2GP-PLYP-D3(BJ), MoSF2⁺ is a mixture of spins (⟨S²⟩ is 1.08, against 0.75 for a pure doublet), which makes B2GP-PLYP-D3(BJ) less sure.", "In the reference determinant of B2GP-PLYP-D3(BJ), MoSF3 at the anion's structure is a mixture of spins (⟨S²⟩ is 1.19, against 0.75 for a pure doublet), which makes B2GP-PLYP-D3(BJ) less sure."]}, "run_times": ["search over shapes, conformers and spins, with the learned potential OrbMol-v2, 2 runs (4 to 5 atoms): 16 s each on 4 vCPUs (AMD EPYC).", "ωB97X-D3(BJ) relaxations of a neutral species, with its vibrations, and its single points in four functionals and with spin–orbit coupling, and its ions at that structure, its Hartree–Fock orbitals and its dipole in small fields, in PySCF, 5 runs (1 to 5 atoms): 14 to 930 s each on 4 vCPUs (AMD EPYC, Intel Xeon).", "CCSD(T) in a quadruple-zeta basis, in PySCF, 18 runs (4 to 5 atoms): 152 to 1,470 s each on 16 vCPUs (AMD EPYC, Intel Xeon).", "search over the ions' shapes, conformers and spins, with the learned potential OrbMol-v2, 3 runs (4 to 5 atoms): 20 to 26 s each on 4 vCPUs (AMD EPYC, Intel Xeon).", "ωB97X-D3(BJ) relaxations of a cation, with its vibrations, and its single points in four functionals and with spin–orbit coupling, in PySCF, 5 runs (1 to 5 atoms): 10 to 513 s each on 4 vCPUs (AMD EPYC).", "ωB97X-D3(BJ) relaxations of an anion, with its vibrations, and its single points in four functionals and with spin–orbit coupling, in PySCF, 5 runs (1 to 5 atoms): 13 to 1,597 s each on 4 vCPUs (AMD EPYC).", "CCSD(T) in a quadruple-zeta basis, in PySCF, 6 runs (1 atoms): 6 to 8 s each on 4 vCPUs (AMD EPYC)."]}